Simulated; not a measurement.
{"formula": "CaNpP2", "space_group": "R-3m", "property": "electric field gradients and quadrupole couplings", "method": {"name": "r²SCAN", "program": "dft", "known_error": "In our tests on 74 crystals, none a known magnet or with a U, 83 quadrupole couplings lay typically 10% from the measured ones, but small ones can be far off, and in four salts with nearly degenerate d orbitals Fe's Mössbauer splittings were mostly 1.6 to 3 times too large."}, "notes": ["The gradients are for atoms at rest. Vzz is the tensor's principal value of largest size. A coupling is the size of eQVzz/h, for the isotope's tabulated quadrupole moment Q (Stone, IAEA, INDC(NDS)-0833, 2021).", "Spin–orbit coupling is left out, which can move the gradients at and beside Np. In our tests it moved some heavy elements' by next to nothing, and Bi's in Bi₂Se₃ by over half.", "The gradients are those of the magnetic state, whose order, uneven filling of the orbitals or slight distortion can give a site a gradient or an asymmetry that the structure's symmetry forbids. Where it makes a site's atoms differ, the largest is given. An NQR line leaves out the hyperfine field of that order, which would split it.", "The remaining notes are on the crystal's structure and ground state.", "A partly filled 5f shell has several states in r²SCAN, and a calculation can end in one that is up to 0.1 eV per atom above the lowest, with another gap and another ranking of the magnetic orders. In our tests, r²SCAN's volumes for metals with moments on uranium, plutonium or americium ran from 6% too small to 15% too large.", "The ground state's moments on neptunium are the spins alone, without the orbital moments that spin–orbit coupling brings. The real moments on neptunium, and their order, may be quite different, and in many such metals they vanish.", "DFT can miss strong correlation in the 5f bands of neptunium, so the real states at the Fermi level may be quite different.", "r²SCAN can give a metal moments that are too large, or that the real one lacks, and can choose the wrong order."], "caution": "Some of these results are doubtful; see the notes after them.", "values": {"sites": {"Ca": {"Vzz_1e21_V_per_m2": -0.79, "asymmetry": 0.0, "Vzz_axis": "along c", "isotope": "43Ca", "quadrupole_coupling_size_MHz": 0.783, "highest_NQR_line_MHz": 0.168}, "Np": {"Vzz_1e21_V_per_m2": null}, "P": {"Vzz_1e21_V_per_m2": -0.49, "asymmetry": 0.0}}}, "structure": {"cell": {"a": 4.067, "c": 20.133}, "sites": [["Ca", "3a", 0, 0, 0], ["Np", "3b", 0, 0, 0.5], ["P", "6c", 0, 0, 0.2431]], "relaxed_in": "r²SCAN", "starting_structure": "a calculated one from the Alexandria database"}, "ground_state": {"method": "r²SCAN", "program": "dft", "energy_above_hull_meV_per_atom": 7, "magnetic_order": "antiferromagnetic", "kind_of_order_is_decided_in_this_method": false}, "notes_on_the_results": {"notes": ["In 10²¹ V/m², Vzz comes out as +9.37 (asymmetry 0.00) at Np. That isn't given as a value, since the f shell may be partly filled, and this calculation can't be relied on for which of its orbitals are filled.", "At P, a coarser mesh of k-points may change the gradient by up to a quarter, or by 0.04 × 10²¹ V/m² where it is small.", "The remaining notes are on the crystal's structure and ground state.", "The magnetic order is undecided, since the lowest states are too close to rank with confidence.", "Spin–orbit coupling takes the ground state's density of states at the Fermi level from 0.30 to 0.53 per eV per atom. So large a change may come from a sharp peak, and is then unreliable."]}, "run_times": {"this_property": ["r²SCAN single point with electric field gradients, 2 runs (8 atoms, spin-polarised): 27 s (1,024 k-points) and 45 s (2,000 k-points) on 16 vCPUs (Intel Xeon)."]}}